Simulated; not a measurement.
{"material": "LaSb", "space_group": "Fm-3m (225)", "method": "Plane-wave PAW DFT in our DFT code, on a perfect, fully ordered crystal, which may really be disordered, or stable only at another pressure or temperature. The main method, r²SCAN, relaxed it at 0 K within its space group, and searched its primitive cell for a lower electronic or magnetic state. Its Fermi surface is in r²SCAN, PBEsol, LAK (the meta-GGA of Lebeda, Aschebrock and Kümmel), HSE06 and r²SCAN with spin–orbit coupling, all from that structure and any moments, with no further search. Spin–orbit coupling is left out unless it's named. The interpolated bands were cut into sheets at a row of energies, for a thermal mean at 295 K, and Chambers's formula was summed over the electrons' semiclassical orbits on them, without magnetic breakdown. Except in any section on phonons, the scattering isn't calculated. Every state is assumed to have either the same mean free path λ or the same relaxation time, whose size then cancels from the weak-field Hall coefficient.", "definitions": "The Hall tensor R is that of E = (R B) × J, and is negative for electrons. Its mean is a third of its trace. The Hall density is 1/|eR|, from that mean, and counts the carriers only for a single round pocket. ρλ is the resistivity times an equal path, and its mean is that of the mean conductivity. The Hall mobility is the size of the mean R over the mean resistivity, so in an anisotropic metal it mixes directions. It's left out where the anisotropy is extreme, or puts it above the mobility for every choice of axes. The ballistic conductance is per area of the named plane. x lies along a, y in the plane of a and b, and z at right angles to both.", "tests": "Our tests, as shares of a Hall tensor's largest component (or of 0.5e-10 m³/C, if that is more), for assumed scattering: in the main method, finer meshes and sheets moved about 4,000 metals' tensors at 0 K by a median 0.3%, about one in 100 by over 10%, and the worst by 56%. Our own sum over the triangles stands in for the orbits where the usual sheets failed, where ρλ differs over tenfold between directions, or where the tensors at 0 and 295 K lie very far apart. In PBEsol, VASP with BoltzTraP2 repeated 131 cells of up to 8 atoms within a median 2.5% for equal paths and 5% for equal times, though a tenth were over about 20% off, and the worst 73%. The finer settings moved the mean transverse magnetoresistance at 100 T nm by a median 0.3% of itself and up to 20%, where it's over 0.001%. HSE06's k-mesh is twice as coarse as the others', and neither it nor the phonons' meshes were tested.", "lab_check": "Our Hall coefficients missed their lab check, which was fixed beforehand for equal paths. In 15 nonmagnetic compounds at room temperature, two of them silicides and none an aluminide, the main method's differed from the measured ones by a median 59%, with one sign wrong, and 5 of 14 elements' signs were wrong too. For equal times the compounds' differed by 57%, with no sign wrong. With the phonons' own scattering they differed by 39%, with no sign wrong, in the 14 that gave a value. Most of the measurements are of films or were read off figures, and three doubtful ones were left out. Other studies of three of our worst misses, which we looked for only afterwards, differ from those used by up to tenfold and lie nearer to ours, so these figures may overstate our errors up to twofold.", "series": ["Crystals in Fm-3m with 1 Sb and 1 X in the primitive cell: Hall coefficients", "Crystals in Fm-3m with 1 La and 1 X in the primitive cell: Hall coefficients"], "doubts": ["Dispersion may matter to its structure, and was left out, so any weakly bound layers or chains may lie too far apart.", "Some of these results are doubtful; see the notes after them."], "with_the_phonons'_scattering": {"method": "The linearised Boltzmann equation was solved at 295 K, at each functional's own 0 K lattice and without spin–orbit coupling, with harmonic phonons and their couplings from density-functional perturbation theory. It leaves out thermal expansion, anharmonicity, defects and all other scattering. The mean free path is ρλ over the resistivity, averaged over three axes.", "doubts": ["Some of these results are doubtful; see the notes after them."], "by_method": {"r²SCAN": {"Hall_coefficient_1e-10_m3_C": -208.0, "resistivity_uohm_cm": 120.0, "mean_free_path_nm": 25.3, "Hall_mobility_cm2_V_s": 170.0, "cell_lengths_A": [6.564, 6.564, 6.564]}, "PBEsol": {"Hall_coefficient_1e-10_m3_C": -5.01, "resistivity_uohm_cm": 41.5, "mean_free_path_nm": 22.9, "Hall_mobility_cm2_V_s": 12.0, "cell_lengths_A": [6.453, 6.453, 6.453]}, "RPBE": {"Hall_coefficient_1e-10_m3_C": -65.8, "resistivity_uohm_cm": 80.3, "mean_free_path_nm": 21.1, "Hall_mobility_cm2_V_s": 82.0, "cell_lengths_A": [6.612, 6.612, 6.612]}}, "the_resistivity's_lab_check": "This method missed its lab check. At room temperature the main method differed from the measured phonon-limited resistivities of 10 compounds by a factor of 1.6 on average (7 too low). Studies of one compound can differ by 70%. It differed from 16 less certain values, most of which include defects' resistance, by a factor of 1.9 on average (15 too low).", "notes_on_the_results": {"doubts": ["In PBEsol the program puts the Hall tensor's numerical error at over 5%.", "In r²SCAN the resistivity hadn't converged with the scattering's mesh."]}}, "Hall_coefficient_at_295_K_for_assumed_scattering_1e-10_m3_C": {"r²SCAN": {"equal_mean_free_paths": -96.9, "equal_relaxation_times": -227.0}, "PBEsol": {"equal_mean_free_paths": -26.6, "equal_relaxation_times": -61.7}, "LAK": {"equal_mean_free_paths": -88.3, "equal_relaxation_times": -189.0}, "HSE06": {"equal_mean_free_paths": -48.1, "equal_relaxation_times": -82.7}, "r²SCAN with spin–orbit coupling": {"equal_mean_free_paths": -75.3, "equal_relaxation_times": -91.2}}, "its_mean_for_equal_paths": {"sign": "All 5 methods with a value have it negative, though they share that assumption.", "range_across_methods_1e-10_m3_C": 70.3, "as_percent_of_their_mean_size": 100.0}, "from_that_mean": {"r²SCAN": {"sign": "as of electrons", "Hall_density_1e22_per_cm3": 0.0644, "Hall_density_per_atom": 0.0228, "Hall_mobility_for_each_nm_of_path_cm2_V_s": 3.17}, "PBEsol": {"sign": "as of electrons", "Hall_density_1e22_per_cm3": 0.234, "Hall_density_per_atom": 0.0829, "Hall_mobility_for_each_nm_of_path_cm2_V_s": 2.24}, "LAK": {"sign": "as of electrons", "Hall_density_1e22_per_cm3": 0.0706, "Hall_density_per_atom": 0.025, "Hall_mobility_for_each_nm_of_path_cm2_V_s": 2.93}, "HSE06": {"sign": "as of electrons", "Hall_density_1e22_per_cm3": 0.13, "Hall_density_per_atom": 0.0459, "Hall_mobility_for_each_nm_of_path_cm2_V_s": 2.4}, "r²SCAN with spin–orbit coupling": {"sign": "as of electrons", "Hall_density_1e22_per_cm3": 0.0829, "Hall_density_per_atom": 0.0293, "Hall_mobility_for_each_nm_of_path_cm2_V_s": 4.08}}, "by_band_in_r²SCAN_for_equal_paths": {"about": "The bands near the Fermi level, upwards in energy, but for those with next to no part. Two that a screw axis sticks together on a face of the zone count as one.", "bands": [{"percent_of_the_conductivity": 6.2, "part_of_the_mean_Hall_coefficient_1e-10_m3_C": 54.3}, {"percent_of_the_conductivity": 16.7, "part_of_the_mean_Hall_coefficient_1e-10_m3_C": 98.7}, {"percent_of_the_conductivity": 22.6, "part_of_the_mean_Hall_coefficient_1e-10_m3_C": 103.0}, {"percent_of_the_conductivity": 54.6, "part_of_the_mean_Hall_coefficient_1e-10_m3_C": -352.0}]}, "magnetoresistance": {"about": "The rise of the resistivity in a field, in % and to no finer than 0.001, for equal paths. It depends only on the field times the path. A mean is over fields and currents along x, y and z. These values have no lab check.", "transverse_mean": {"r²SCAN": {"100 T nm": 8.2, "1000 T nm": 270.0}, "PBEsol": {"100 T nm": 3.8, "1000 T nm": 150.0}, "LAK": {"100 T nm": 8.4, "1000 T nm": 270.0}, "HSE06": {"100 T nm": 5.9, "1000 T nm": 220.0}, "r²SCAN with spin–orbit coupling": {"100 T nm": 3.8, "1000 T nm": 170.0}}, "longitudinal_mean": {"r²SCAN": {"100 T nm": 0.81, "1000 T nm": 3.4}, "PBEsol": {"100 T nm": 0.36, "1000 T nm": 2.9}, "LAK": {"100 T nm": 0.86, "1000 T nm": 3.5}, "HSE06": {"100 T nm": 0.59, "1000 T nm": 3.0}, "r²SCAN with spin–orbit coupling": {"100 T nm": 0.14, "1000 T nm": 1.4}}}, "Fermi_surface": {"r²SCAN": {"rho_lambda_1e-16_ohm_m2": 306.0, "mean_speed_1e5_m_s": 3.93, "ballistic_conductance_1e15_S_m2": {"(001)": 0.0236, "(110)": 0.0247, "(111)": 0.0251}}, "PBEsol": {"rho_lambda_1e-16_ohm_m2": 119.0, "mean_speed_1e5_m_s": 4.87, "ballistic_conductance_1e15_S_m2": {"(001)": 0.0605, "(110)": 0.063, "(111)": 0.0648}}, "LAK": {"rho_lambda_1e-16_ohm_m2": 302.0, "mean_speed_1e5_m_s": 4.05, "ballistic_conductance_1e15_S_m2": {"(001)": 0.0239, "(110)": 0.025, "(111)": 0.0254}}, "HSE06": {"rho_lambda_1e-16_ohm_m2": 201.0, "mean_speed_1e5_m_s": 5.26, "ballistic_conductance_1e15_S_m2": {"(001)": 0.036, "(110)": 0.0375, "(111)": 0.0381}}, "r²SCAN with spin–orbit coupling": {"rho_lambda_1e-16_ohm_m2": 184.0, "mean_speed_1e5_m_s": 4.72, "ballistic_conductance_1e15_S_m2": {"(001)": 0.0397, "(110)": 0.0404, "(111)": 0.0413}}}, "at_0_K": {"Hall_coefficient_1e-10_m3_C": {"r²SCAN": {"equal_mean_free_paths": -96.7, "equal_relaxation_times": -294.0}, "PBEsol": {"equal_mean_free_paths": -27.1, "equal_relaxation_times": -64.9}, "LAK": {"equal_mean_free_paths": -92.3, "equal_relaxation_times": -242.0}, "HSE06": {"equal_mean_free_paths": -50.2, "equal_relaxation_times": -91.0}, "r²SCAN with spin–orbit coupling": {"equal_mean_free_paths": -80.0, "equal_relaxation_times": -98.1}}, "largest_change_of_a_component_with_finer_meshes_and_sheets_in_r²SCAN": {"equal_mean_free_paths": {"1e-10_m3_C": 0.096, "percent_of_the_largest_component": 0.1}, "equal_relaxation_times": {"1e-10_m3_C": 0.46, "percent_of_the_largest_component": 0.2}}}, "copper_calculated_likewise": {"Hall_coefficient_at_295_K_1e-10_m3_C": {"with_the_phonons'_scattering": {"r²SCAN": -0.399, "PBEsol": -0.389, "RPBE": -0.477}, "equal_mean_free_paths": {"r²SCAN": -0.357, "PBEsol": -0.358, "LAK": -0.35, "HSE06": -0.375}, "equal_relaxation_times": {"r²SCAN": -0.452, "PBEsol": -0.453, "LAK": -0.444, "HSE06": -0.472}}, "transverse_magnetoresistance_at_100_T_nm_percent": {"r²SCAN": 0.027, "PBEsol": 0.027, "LAK": 0.027, "HSE06": 0.028}}, "structure_in_r²SCAN": {"conventional_cell": {"lengths_A": [6.564, 6.564, 6.564], "angles_deg": [90.0, 90.0, 90.0]}, "primitive_vectors_A": [[0.0, 3.282, 3.282], [3.282, 0.0, 3.282], [3.282, 3.282, 0.0]], "fractional_sites": [["La", 0.0, 0.0, 0.0], ["Sb", 0.5, 0.5, 0.5]]}, "notes_on_the_results": {"doubts": ["In r²SCAN, LAK, HSE06 and r²SCAN with spin–orbit coupling its Fermi surface is small, so a slight shift of its bands or slight doping could change these values greatly.", "In r²SCAN its bands' parts of the mean Hall coefficient for equal paths nearly cancel, so unequal scattering could change even its sign."]}, "run_times": ["r²SCAN relaxation of the crystal, with a search for lower electronic states, in our DFT code (2 atoms): 19 s on 32 vCPUs (AMD EPYC).", "r²SCAN Fermi sheets at 295 K, with their orbits in a magnetic field, in our DFT code (2 atoms): 34 s on 16 vCPUs (Intel Xeon).", "r²SCAN Fermi sheets at 0 K, with their orbits in a magnetic field, in our DFT code, 2 runs (2 atoms): 5 to 15 s each on 16 vCPUs (AMD EPYC, Intel Xeon).", "PBEsol Fermi sheets at 295 K, with their orbits in a magnetic field, in our DFT code (2 atoms): 20 s on 16 vCPUs (Intel Xeon).", "PBEsol Fermi sheets at 0 K, with their orbits in a magnetic field, in our DFT code (2 atoms): 6 s on 16 vCPUs (AMD EPYC).", "LAK Fermi sheets at 295 K, with their orbits in a magnetic field, in our DFT code (2 atoms): 22 s on 16 vCPUs (AMD EPYC).", "LAK Fermi sheets at 0 K, with their orbits in a magnetic field, in our DFT code (2 atoms): 11 s on 16 vCPUs (Intel Xeon).", "HSE06 Fermi sheets at 295 K, with their orbits in a magnetic field, in our DFT code (2 atoms): 22 s on 16 vCPUs (AMD EPYC).", "HSE06 Fermi sheets at 0 K, with their orbits in a magnetic field, in our DFT code (2 atoms): 18 s on 16 vCPUs (AMD EPYC).", "r²SCAN with spin–orbit coupling Fermi sheets at 295 K, with their orbits in a magnetic field, in our DFT code (2 atoms): 20 s on 16 vCPUs (AMD EPYC).", "r²SCAN with spin–orbit coupling Fermi sheets at 0 K, with their orbits in a magnetic field, in our DFT code (2 atoms): 13 s on 16 vCPUs (Intel Xeon).", "r²SCAN phonons and their Hall coefficient, in our DFT code (2 atoms): 902 s on 32 vCPUs (Intel Xeon).", "PBEsol relaxation of the crystal, with a search for lower electronic states, in our DFT code (2 atoms): 26 s on 32 vCPUs (Intel Xeon).", "PBEsol phonons and their Hall coefficient, in our DFT code (2 atoms): 678 s on 32 vCPUs (Intel Xeon).", "RPBE relaxation of the crystal, with a search for lower electronic states, in our DFT code (2 atoms): 26 s on 32 vCPUs (AMD EPYC 9755).", "RPBE phonons and their Hall coefficient, in our DFT code (2 atoms): 1,590 s on 32 vCPUs (Intel Xeon)."]}